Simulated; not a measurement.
{"formula": "La6Ge2Sb3Te", "space_group": "C2/m", "property": "orbital make-up of the electronic states", "method": {"name": "r²SCAN+rVV10, with Löwdin's projections of the states", "program": "our DFT code", "known_error": "In our tests on 61 crystals, our DFT code and VASP agreed within 0.05 eV on a centre and 1 point on a share nine times in ten, but another choice of orbitals often changes a share by 10 to 60% of itself, and typically moves a centre by 0.1 eV, or by 0.3 for an early metal's d and 0.7 for a metal's p."}, "notes": ["Our DFT code projects the states on free atoms' orbitals, made orthogonal by Löwdin's method, and our own script averages over energy, so counts and shares are approximate.", "A shell's centre is the mean energy of the middle 80% of its filled states, over all its element's atoms, and its marks are the means around their 10% and 90% points. Its count includes its share of the bonds, so a formally empty shell has one too.", "Energies are from the Fermi level, and states are counted down to −12 eV, or −17 for La 5d, Ge 4s, Ge 4p, Sb 5s, Sb 5p, Te 5s and Te 5p. A shell may have gaps between its marks, so its centre is a mean and needn't be a level. Weight in a distant band can pull a mark far out, and the centre too.", "Densities of states are of both spins, and are converged to about 5%, except beside narrow peaks and in dips. Those at the Fermi level are averaged over about 0.1 eV, so beside a steep edge they take in its tail.", "The rest of the states lies in shells that aren't named, such as most elements' outer s, or in no orbital, as between the atoms. Most metals' empty p shells aren't projected on, so their neighbours' counts and shares take in part of that weight.", "The d shell of La is wide enough to take in part of the neighbours' states, so its weight in the filled states and at the Fermi level can be too high.", "The f shell of La is empty in the free atom, so its count is mixed in from other states, and its weight in the filled states and at the Fermi level depends much on the projection.", "These states are calculated without spin–orbit coupling, which would split Sb 5p and Te 5p."], "structure": {"cell": {"a": 19.819, "b": 4.527, "c": 9.124, "beta": 103.19}, "sites": [["La", "4i", 0.1695, 0, 0.5954], ["La", "4i", 0.1701, 0, 0.077], ["La", "4i", 0.494, 0, 0.2417], ["Ge", "4i", 0.3337, 0, 0.1679], ["Sb", "2a", 0, 0, 0], ["Sb", "4i", 0.3373, 0, 0.6663], ["Te", "2c", 0, 0, 0.5]], "relaxed_in": "r²SCAN+rVV10", "starting_structure": "a calculated one from the Alexandria database"}, "values": {"filled_shells": {"La 5d": {"electrons_per_atom": 2.0, "centre_eV": null, "lower_mark_eV": null, "upper_mark_eV": -0.3}, "La 4f": {"electrons_per_atom": 0.1, "centre_eV": -1.0, "lower_mark_eV": -4.1, "upper_mark_eV": -0.1}, "Ge 4s": {"electrons_per_atom": 1.5, "centre_eV": -6.98, "lower_mark_eV": -7.2, "upper_mark_eV": -6.7}, "Ge 4p": {"electrons_per_atom": 3.1, "centre_eV": -0.68, "lower_mark_eV": -3.5, "upper_mark_eV": -0.2}, "Sb 5s": {"electrons_per_atom": 1.5, "centre_eV": -8.34, "lower_mark_eV": -8.6, "upper_mark_eV": -8.0}, "Sb 5p": {"electrons_per_atom": 3.8, "centre_eV": -1.52, "lower_mark_eV": -2.6, "upper_mark_eV": -0.7}, "Te 5s": {"electrons_per_atom": 1.6, "centre_eV": -11.26, "lower_mark_eV": -11.3, "upper_mark_eV": -11.1}, "Te 5p": {"electrons_per_atom": 4.5, "centre_eV": -3.04, "lower_mark_eV": -3.5, "upper_mark_eV": -1.8}}, "states_at_the_fermi_level_per_eV_per_atom": 0.52, "mean_states_per_eV_per_atom_in_ranges_from_the_fermi_level": {"−1.5 to 0 eV": 1.09, "−0.3 to 0 eV": 0.89, "0 to 0.3 eV": 0.26, "0 to 1.5 eV": 0.28}, "shares_at_the_fermi_level_percent": {"Ge 4p": 37, "La 5d": 32, "Sb 5p": 19, "La 4f": 8, "Te 5p": 1, "the rest": 3}, "states_at_the_fermi_level_per_eV_per_atom_of_its_element": {"La 5d": 0.33, "La 4f": 0.086, "Ge 4s": 0.002, "Ge 4p": 1.13, "Sb 5s": 0.004, "Sb 5p": 0.39, "Te 5s": 0.001, "Te 5p": 0.07}}, "ground_state": {"method": "r²SCAN+rVV10", "program": "our DFT code", "energy_above_hull_meV_per_atom": 61, "magnetic_order": "none"}, "notes_on_the_results": {"notes": ["Part of La 5d lies far down, among the s bands, which pull its lower mark down to −6.8 eV, and can pull its centre too, which comes out at −1.76 eV, so neither is given as a value.", "Within 1.5 eV of the Fermi level the density of states, per eV and atom and averaged over about 0.1 eV, is highest (1.50) at −1.45 eV. It stays above half of that from −1.83 to −0.08 eV, which reaches beyond those 1.5 eV. Within 1.5 eV of the Fermi level it is lowest (0.11) at +0.35 eV."]}, "run_times": {"this_property": ["Our DFT code, r²SCAN+rVV10 single point with density of states (12 atoms, 256 k-points, 1,800-point k-mesh for the density of states): 3.1 min on 16 vCPUs (Intel Xeon)."]}}